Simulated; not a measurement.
{"formula": "La2Ga4O9", "space_group": "Pbam", "property": "band gap under pressure", "method": {"name": "r²SCAN, from cells of slightly less and more volume with the shape and atoms relaxed, at 0 K", "program": "dft", "known_error": "In our tests of r²SCAN on nine mostly stiff crystals without moments, the gap's dE/d ln V was on average 1.0 eV from the measured one and its dE/dP 7 meV per GPa, though a soft crystal's error per GPa can be many times that."}, "notes": ["The remaining notes are on the crystal's structure and ground state.", "The gap in r²SCAN is typically 20 to 30% too narrow, by our tests."], "values": {"gap_slope_with_pressure_meV_per_GPa": 53.3, "gap_slope_with_log_volume_eV": -6.33, "least_direct_gap_slope_with_log_volume_eV": -6.56, "hydrostatic_bulk_modulus_GPa": 119}, "structure": {"cell": {"a": 7.746, "b": 8.692, "c": 5.875}, "sites": [["La", "4g", 0.152, 0.318, 0], ["Ga", "4e", 0, 0, 0.256], ["Ga", "4h", 0.1404, 0.6656, 0.5], ["O", "2d", 0, 0.5, 0.5], ["O", "4g", 0.1615, 0.0493, 0], ["O", "4h", 0.1449, 0.0744, 0.5], ["O", "8i", 0.1021, 0.7796, 0.24]], "relaxed_in": "r²SCAN", "starting_structure": "a calculated one from the Alexandria database"}, "ground_state": {"method": "r²SCAN", "program": "dft", "energy_above_hull_meV_per_atom": 93, "band_gap_eV": 3.49, "magnetic_order": "none"}, "notes_on_the_results": {"notes": ["With 2% less and more volume (steps of 0.02 in ln V), and the shape and atoms relaxed, the pressure changes by +2.47 and −2.28 GPa, which is a bulk modulus of 119 GPa. Each 1% of volume changes a by 0.33%, b by 0.39% and c by 0.28%.", "The r²SCAN gap changes by +131 meV when squeezed and by −122 meV when stretched, so dE/d ln V is −6.33 eV and dE/dP is 53.3 meV per GPa.", "The least direct gap changes by +135 meV when squeezed and by −128 meV when stretched, so its dE/d ln V is −6.56 eV and its dE/dP is 55.3 meV per GPa."]}, "run_times": {"this_property": ["r²SCAN relaxation in a fixed cell, 6 runs (30 atoms, 120 k-points): from 19 s (2 steps) to 44 s (5 steps) on 16 vCPUs (AMD EPYC), summing to 2.7 min.", "r²SCAN single point with band energies, 3 runs (30 atoms, 24 k-points): from 10 s (bands at 29 k-points) to 10 s (bands at 47 k-points) on 16 vCPUs (AMD EPYC), summing to 30 s.", "Together these used 51 vCPU-minutes."]}}